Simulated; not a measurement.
{"formula": "Pd4CuSn", "space_group": "C2/m", "property": "plasma frequency and Fermi velocity", "method": {"name": "r²SCAN", "program": "The DFT code and BoltzTraP2 26.3.1", "known_error": "In our tests on 28 metals, its plasma frequencies missed the measured ones by 13% in the median and were mostly too high, most of all in the magnets Fe and FeSn, at 1.7 and 2.6 times the measured."}, "notes": ["BoltzTraP2 interpolated the bands from 614 irreducible k-points. The sums over the Fermi surface are at 300 K, without spin–orbit coupling. The plasma frequency is Drude's, unscreened. All electrons are taken to have one mean free path λ, which isn't calculated. Correlations that make electrons heavier are left out."], "values": {"plasma_frequency_eV": 6.05, "rms_fermi_velocity_1e5_m_per_s": 7.44, "resistivity_times_mean_free_path_1e-16_ohm_m2": 10.4, "lowest_plasma_frequency_eV": 5.61, "highest_plasma_frequency_eV": 6.31, "resistivity_times_mean_free_path_along_best_axis_1e-16_ohm_m2": 9.69, "resistivity_times_mean_free_path_along_worst_axis_1e-16_ohm_m2": 11.6}, "structure": {"cell": {"a": 8.926, "b": 3.794, "c": 5.668, "beta": 108.48}, "sites": [["Pd", "4i", 0.334, 0, 0.163], ["Pd", "4i", 0.3412, 0, 0.6761], ["Cu", "2a", 0, 0, 0], ["Sn", "2c", 0, 0, 0.5]], "relaxed_in": "r²SCAN", "starting_structure": "a calculated one from the Alexandria database"}, "ground_state": {"method": "r²SCAN", "program": "dft", "energy_above_hull_meV_per_atom": 53, "magnetic_order": "none"}, "notes_on_the_results": {"notes": ["The plasma frequency is 6.31 eV at 3° from a, 6.20 along b and 5.61 at 3° from the normal to the ab plane, with a root mean square of 6.05. On their own k-mesh, these sums have 0.38 states per eV and atom at the Fermi level.", "The resistivity times λ is 9.69 × 10⁻¹⁶ Ω m² at 7° from a, 10.2 along b and 11.6 at 7° from the normal to the ab plane, with a harmonic mean of 10.4."]}, "run_times": {"this_property": ["r²SCAN single point with band energies, 3 runs (6 atoms, 576 k-points): from 11 s (bands at 262 k-points) to 17 s (bands at 320 k-points) on 16 vCPUs (Intel Xeon), summing to 43 s.", "BoltzTraP2, band interpolation and Boltzmann transport, 2 runs (6 atoms, 5 bands): 10 s (262 irreducible k-points) and 11 s (614 irreducible k-points) on 4 vCPUs (Intel Xeon).", "Together these used 13 vCPU-minutes."]}}